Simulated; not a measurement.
{"formula": "(NH4)3Fe(PO3F)2F2", "space_group": "P2_1/m", "property": "refractive index and optical absorption", "method": {"name": "r²SCAN+U+rVV10 by independent particles, moved to HSE06's gap, without excitons, local fields, phonons or spin–orbit coupling", "program": "dft", "known_error": "We have no test on magnets, and in our tests on 54 other crystals with direct gaps over 1.2 eV, it missed the refractive index measured below the gap by 3% on average."}, "notes": ["In a magnet one shift for all transitions is crude, and those within an ion's own shell, which colour many such crystals, are missing. Local fields would lower the index and the absorption most for light polarised perpendicular to its chains.", "The onsets share the error of HSE06's gap. In our tests on 44 magnetic insulators of 3d metals, HSE06 missed the measured gap, mostly an edge of absorption, by 0.7 eV on average, and was usually too wide.", "The remaining notes are on the crystal's structure and ground state.", "In our tests on oxides, the gap in r²SCAN with a U missed measured ones by 0.5 eV on average, and was about as often too wide as too narrow.", "r²SCAN+U+rVV10 can choose the wrong magnetic order, or give one to a crystal that really has none."], "caution": "The crystal's structure or ground state is in some doubt; see the notes after the results.", "structure": {"cell": {"a": 7.945, "b": 5.239, "c": 12.054, "beta": 104.55}, "sites": [["N", "2e", 0.1409, 0.25, 0.4289], ["N", "2e", 0.3746, 0.25, 0.0767], ["N", "2e", 0.7685, 0.25, 0.7568], ["H", "2e", 0.2307, 0.25, 0.3788], ["H", "2e", 0.2656, 0.25, 0.1093], ["H", "2e", 0.3358, 0.25, 0.9889], ["H", "2e", 0.6542, 0.25, 0.7832], ["H", "2e", 0.7402, 0.25, 0.6699], ["H", "2e", 1.0169, 0.25, 0.3791], ["H", "4f", 0.1619, 0.0947, 0.4823], ["H", "4f", 0.1612, 0.5876, 0.214], ["H", "4f", 0.446, 0.0887, 0.1058], ["Fe", "2e", 0.2452, 0.25, 0.7399], ["P", "2e", 0.5968, 0.25, 0.3773], ["P", "2e", 0.8835, 0.25, 0.1232], ["O", "2e", 0.0775, 0.25, 0.1693], ["O", "2e", 0.4092, 0.25, 0.3165], ["O", "4f", 0.2069, 0.5095, 0.8532], ["O", "4f", 0.2996, 0.5123, 0.6342], ["F", "2e", 0.0144, 0.25, 0.6458], ["F", "2e", 0.4864, 0.25, 0.8395], ["F", "2e", 0.6051, 0.25, 0.5114], ["F", "2e", 0.8491, 0.25, -0.0122]], "relaxed_in": "r²SCAN+U+rVV10 (U = 2.5 eV on Fe)", "starting_structure": "a calculated one from the Materials Cloud three-dimensional crystals database, as copied in the data set Massive Atomic Diversity"}, "values": {"refractive_index_at_long_wavelengths": 1.56, "electronic_permittivity": 2.44, "refractive_index_at_589_nm": 1.58, "refractive_index_at_589_nm_by_polarisation": {"perpendicular to the ab plane": 1.56, "along a": 1.58, "along b": 1.6}, "birefringence_at_long_wavelengths": 0.031, "birefringence_at_589_nm": 0.037, "abbe_number": 44, "onset_of_direct_absorption_at_1_per_μm_eV": 4.24, "onset_above_band_gap_eV": 0.0, "onset_of_direct_absorption_at_10_per_μm_eV": 4.39, "direct_absorption_at_589_nm_per_μm": 0, "efficiency_of_an_ideal_solar_cell_0.5_μm_thick_by_direct_absorption_percent": 0.0}, "ground_state": {"method": "r²SCAN+U+rVV10", "program": "dft", "energy_above_hull_meV_per_atom": 0, "magnetic_order": "antiferromagnetic"}, "notes_on_the_results": {"notes": ["Every transition is moved up by 1.21 eV, which makes the least direct gap 4.24 eV, as in HSE06. That is also its band gap.", "The transition across r²SCAN+U+rVV10's least direct gap is weak: its Kane energy 2|p|²/m is 0.02 eV, as a mean over polarisations. Several states lie at each end, and the Kane energy is summed over those at one end. No transition at that point up to 3.0 eV higher has a mean Kane energy of 1 eV.", "Some polarisation reaches 1 per μm at 4.24 eV, and at 5.26 eV all of them do, a spread of 1.02 eV. The first polarisation lies along b and the last at 35° from a, 90° apart. In between, the strongest absorption falls back to 0.59 per μm, at 4.96 eV.", "Up to 11 eV, the mean ε₂, smoothed, has 5 peaks, of which the lowest in energy and the most prominent are 0.71 at 4.5 eV, 0.75 at 5.3 eV, 0.78 at 6.3 eV and 0.72 at 8.3 eV.", "The remaining notes are on the crystal's structure and ground state.", "The crystal's relaxation moved far from the starting structure."]}, "run_times": {"this_property": ["HSE06 single point with band energies (112 atoms, 9 k-points, bands at 1 k-point, spin-polarised): 1.9 min on 32 vCPUs (AMD EPYC).", "r²SCAN+U+rVV10 single point with independent-particle optics (112 atoms, 48 k-points, 269 empty bands, spin-polarised): 1.7 h on 32 vCPUs (AMD EPYC).", "r²SCAN+U+rVV10 single point with independent-particle optics (112 atoms, 48 k-points, 1 k-point for the optics, 170 empty bands, spin-polarised): 7.0 min on 16 vCPUs (AMD EPYC).", "Together these used 57 vCPU-hours."]}}